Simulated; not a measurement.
{"formula": "AgAu2", "space_group": "Immm", "property": "dilute substitutional solute", "of": {"solute": "Si"}, "method": {"name": "r²SCAN supercell, relaxed in a fixed cell and corrected for its strain", "program": "dft", "known_error": "In pure non-magnetic metals, plain r²SCAN missed 22 measured heats of solution by 0.13 eV on average and up to 0.5, 32 changes of volume by 0.6 Å³ and up to 3.8, with transition metals' the worst, and 18 bindings with a vacancy by 0.07 eV and up to 0.2, and all three heats at saturation were 0.3 to 0.7 eV too high; no compound was checked."}, "notes": ["One atom of Si took the place of one of Au or Ag in a supercell of 48 atoms that repeats every 10.1 Å, and the atoms were relaxed in the fixed cell. Each of two unlike sites was calculated.", "The values leave out spin–orbit coupling."], "caution": "Some of these results are doubtful; see the notes after them.", "values": {"replaces": "Au", "heat_of_solution_from_its_element_eV": 0.95, "chemical_potential_of_the_replaced_atom_for_that_heat_from_its_element_eV": -0.04, "heat_of_solution_at_saturation_eV": 0.95, "change_of_volume_Å3_per_solute_atom": -2.4}, "structure": {"cell": {"a": 2.885, "b": 4.16, "c": 8.716}, "sites": [["Ag", "2a", 0, 0, 0], ["Au", "4i", 0, 0, 0.3339]], "relaxed_in": "r²SCAN", "starting_structure": "a calculated one from the Alexandria database"}, "ground_state": {"method": "r²SCAN", "program": "dft", "energy_above_hull_meV_per_atom": 4, "magnetic_order": "none"}, "notes_on_the_results": {"notes": ["Its heat of solution on Au is 0.95 eV, counted from Si (space group Fd-3m). That is for the growth of the host that favours the solute most, with a chemical potential, counted from the element at 0 K, of −0.04 eV for Au, in equilibrium with solid AgAu₃ from the Materials Project and solid Ag₂Au₃ from OQMD. The heat would be 0.95 eV on Ag, in the growth that favours each. None of the compounds of Si that were calculated would form first in that growth, so the heat at saturation is the same. The higher the heat at saturation, the less dissolves.", "With the Si on Au, relaxing moves the nearest atoms: 7 Au by 0.06 to 0.20 Å inwards; 5 Ag by 0.04 Å outwards. The Si ends 0.11 Å off the site, and as nearest neighbours has 7 Au at 2.80 to 2.83 Å and 5 Ag at 2.85 to 3.00 Å. By the cell's stress and the host's bulk modulus, each atom of Si would shrink the crystal by 2.4 Å³, or 14% of a mean atom's volume. This state has no moments, and no run started with one on the solute.", "On Ag the Si would change the volume by −0.3 Å³, and has 10 Au at 2.61 to 3.26 Å and 2 Ag at 2.90 Å.", "No site between the atoms was calculated. Each cell was relaxed again after the Si had been pushed 0.3 Å off its place, so that no symmetry could hold it. That lowered the cell's energy by 0.05 eV for the lone Si on Ag, and the results above are for that form. A lower form may still have been missed. Zero-point motion and the entropy of vibrations are left out."]}, "run_times": {"this_property": ["Choice of a supercell: 4 s on 16 vCPUs (AMD EPYC).", "r²SCAN single point, 3 runs (3 atoms, 3,072 k-points): 46 s to 2.1 min each on 4 vCPUs, summing to 4.1 min.", "r²SCAN single point, 6 runs (48 atoms): from 47 s (3×3×3 k-mesh, spin-polarised) to 7.3 min (192 k-points) on 16 vCPUs (Intel Xeon), summing to 18 min.", "r²SCAN relaxation in a fixed cell, 7 runs (48 atoms, 3×3×3 k-mesh): from 39 s to 3.7 min (both of those: 5 steps) on 16 vCPUs (Intel Xeon), summing to 13 min.", "Together these used 8.5 vCPU-hours.", "Its runs, timed or not, include those on the perfect crystal, but not any shared ones behind its elements' energies and its competing phases."]}}